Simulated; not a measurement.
{"formula": "U2N3", "space_group": "Ia-3", "property": "Bader charges", "method": {"name": "r²SCAN, with Bader's analysis of the density", "program": "our DFT code", "known_error": "In our tests on over 100 crystals, our DFT code's and VASP's mean charges of an element differed by 0.01 e in the median, and by about 0.3 e at most, in perchlorates, where our DFT code's match a calculation with all the electrons."}, "notes": ["Sites are numbered by element in the order of the structure's list, and are given only where an element's atoms differ by 0.05 e or more.", "A Bader charge is not an oxidation state: in a salt it's usually smaller, and in an alloy it also counts how the atoms share the space.", "Our own script averages the atoms' charges, and gives any maximum of the density on a bond between two like atoms of a non-metal or metalloid to those atoms.", "Electrons between the atoms, as in an electride, count as an atom's unless the density has a maximum there.", "The values leave out spin–orbit coupling.", "The remaining notes are on the crystal's structure and ground state.", "A partly filled 5f shell has several states in r²SCAN, and a calculation can end in one that is up to 0.1 eV per atom above the lowest, with another gap and another ranking of the magnetic orders. In our tests, r²SCAN's volumes for metals with moments on uranium ran from 4% too small to 7% too large. In our tests against measurement, r²SCAN bound U₂N₃ too strongly, by 0.12 to 0.15 eV per atom, though it had UN's formation energy right.", "DFT can miss strong correlation in the 5f bands of uranium, so the real states at the Fermi level may be quite different.", "r²SCAN can give a metal moments that are too large, or that the real one lacks, and can choose the wrong order."], "caution": "The crystal's structure or ground state is in some doubt; see the notes after the results.", "values": {"mean_charges_e": {"U": 2.32, "N": -1.55}, "charges_of_unlike_sites_e": {"U1": 2.37, "U2": 2.31}, "mean_basin_volumes_Å3": {"U": 17.8, "N": 13.8}}, "structure": {"cell": {"a": 10.723}, "sites": [["U", "8a", 0, 0, 0], ["U", "24d", 0.2722, 0, 0.25], ["N", "48e", 0.1026, 0.1337, 0.6302]], "relaxed_in": "r²SCAN", "starting_structure": "a measured one from the Crystallography Open Database"}, "ground_state": {"method": "r²SCAN", "program": "our DFT code", "energy_above_hull_meV_per_atom": 0, "magnetic_order": "ferromagnetic"}, "notes_on_the_results": {"notes": ["The remaining notes are on the crystal's structure and ground state.", "The ground state's moments on uranium are the spins alone, without the orbital moments that spin–orbit coupling brings. The real moments on uranium, and their order, may be quite different, and in many such metals they vanish."]}, "run_times": {"this_property": ["Our DFT code, r²SCAN single point with Bader charges (40 atoms, 256 k-points, spin-polarised): 5.8 min on 16 vCPUs (Intel Xeon)."]}}